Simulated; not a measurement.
{"material": "amorphous Fe₅₆Nb₁₆Si₁₆P₁₂", "nominal_atomic_percent": {"Fe": 56.0, "Nb": 16.0, "P": 12.0, "Si": 16.0}, "how_its_cells_were_made": "The learned potential PET-OMat-S 1.0 cooled 4 melts of about 100 atoms (starting temperature 1700 to 2000 K) at 18 to 22 K/ps, with its pressure corrected to DFT's, to 45% of their starting temperature, and then to 300 K in a few ps. VASP, in r²SCAN at one k-point, with collinear spin from a ferromagnetic start, then relaxed each glass's atoms and volume at 0 K. So fast a quench leaves more disorder than a real glass has, and the composition may really crystallise or unmix.", "cell": "Number 2 of 4. One cell's values scatter about the glass's.", "atoms_in_the_cell": {"Fe": 56, "Nb": 16, "P": 12, "Si": 16}, "structure": {"method": "A learned potential's quench, relaxed in r²SCAN by VASP.", "cubic_cell_side_angstrom": 10.868, "positions_angstrom": {"Fe": [[1.77, 3.91, 8.07], [1.97, 0.62, 5.44], [10.82, 10.45, 6.7], [4.54, 0.78, 9.69], [0.74, 8.44, 5.62], [6.62, 3.48, 1.48], [4.31, 3.57, 2.66], [3.93, 4.22, 4.96], [4.87, 9.81, 8.0], [8.47, 0.45, 7.69], [5.3, 10.61, 3.31], [5.2, 8.07, 3.35], [2.42, 0.72, 10.84], [7.32, 7.25, 4.92], [5.35, 6.25, 5.55], [1.99, 2.72, 3.55], [2.27, 5.15, 3.45], [1.46, 5.49, 5.76], [0.42, 8.93, 2.54], [6.65, 9.28, 1.35], [5.46, 8.86, 5.61], [2.89, 7.55, 2.45], [6.02, 0.99, 0.93], [4.11, 1.77, 4.46], [10.15, 3.26, 0.5], [5.45, 5.25, 0.76], [8.59, 9.29, 5.81], [1.43, 0.54, 2.53], [9.41, 8.05, 3.79], [8.09, 4.42, 10.78], [0.82, 6.87, 1.33], [0.72, 2.27, 9.67], [2.7, 9.14, 6.85], [4.5, 2.88, 0.37], [5.9, 4.89, 7.44], [3.08, 7.2, 5.21], [7.53, 2.77, 7.1], [8.35, 1.96, 1.65], [7.98, 4.85, 5.93], [8.3, 4.67, 8.35], [8.8, 4.15, 2.46], [0.02, 1.68, 4.78], [6.23, 3.38, 9.54], [6.68, 10.24, 9.74], [10.58, 4.49, 9.41], [1.9, 9.39, 0.83], [0.44, 4.6, 2.22], [8.33, 2.71, 4.35], [6.49, 4.86, 3.59], [5.21, 7.92, 9.85], [9.15, 9.66, 9.39], [9.83, 6.67, 5.77], [2.91, 7.45, 10.54], [9.01, 8.87, 1.44], [3.07, 5.44, 1.15], [0.78, 9.26, 8.92]], "Nb": [[2.15, 0.79, 7.97], [3.96, 5.06, 9.41], [7.51, 6.69, 1.78], [7.22, 7.37, 7.63], [10.26, 2.57, 7.19], [1.45, 6.79, 7.95], [2.96, 9.66, 3.86], [1.89, 3.05, 0.99], [10.53, 4.25, 4.58], [10.61, 0.38, 0.52], [4.27, 9.75, 0.96], [6.54, 0.66, 5.54], [9.62, 6.9, 9.77], [4.42, 2.54, 7.28], [8.59, 1.96, 9.77], [9.09, 0.05, 3.26]], "P": [[4.94, 7.37, 1.19], [10.81, 8.7, 0.11], [3.07, 2.62, 9.49], [10.43, 5.04, 7.2], [9.02, 0.93, 5.66], [8.11, 0.01, 0.61], [1.59, 5.54, 10.19], [0.4, 10.29, 4.3], [9.73, 5.54, 0.96], [10.53, 0.54, 8.77], [7.01, 9.78, 7.39], [8.66, 5.83, 3.88]], "Si": [[6.05, 3.34, 5.34], [3.06, 9.58, 9.45], [3.5, 5.23, 6.92], [6.32, 1.9, 3.2], [1.94, 2.91, 5.93], [3.72, 1.24, 2.13], [7.49, 8.12, 10.33], [4.34, 7.42, 7.56], [10.55, 2.29, 2.58], [4.09, 0.04, 6.06], [7.23, 9.18, 3.67], [4.45, 5.89, 3.28], [9.97, 8.24, 7.49], [6.38, 1.23, 8.36], [6.63, 5.85, 9.66], [0.78, 6.85, 3.81]]}}, "density": {"method": "The volume that VASP's r²SCAN gave after the learned potential's quench.", "known_error": "Against 31 measured amorphous metals it was 3% high on average, and its root-mean-square error in a change was 9%.", "g_per_cm3": 7.03}}